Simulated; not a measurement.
{"formula": "Ba3Tm4O9", "space_group": "R32", "property": "Bader charges", "method": {"name": "r²SCAN, with Bader's analysis of the density", "program": "our DFT code", "known_error": "In our tests on ten compounds of lanthanides with 4f in the core, our DFT code's charge on the lanthanide was 0.03 to 0.08 e higher than VASP's, and no other element's differed by more."}, "notes": ["A Bader charge is not an oxidation state: in a salt it's usually smaller, and in an alloy it also counts how the atoms share the space.", "Our own script averages the atoms' charges, and gives any maximum of the density on a bond between two like atoms of a non-metal or metalloid to those atoms.", "The remaining notes are on the crystal's structure and ground state.", "A real form can lie above another if it is made at high pressure or temperature. DFT can also misrank two forms, as r²SCAN puts rutile above anatase, and hcp Co above bcc.", "Tm is calculated as trivalent, with its 4f electrons held in the core, so their moment and levels are left out. Its PAW file is pslibrary's, regenerated with an added f projector that was set by agreement with VASP.", "Tm's empty 4f level may really lie below the conduction band, and narrow the gap.", "The gap in r²SCAN is usually too narrow, unless a real 4f level lies inside it."], "values": {"mean_charges_e": {"Ba": 1.53, "Tm": 2.12, "O": -1.45}, "mean_basin_volumes_Å3": {"Ba": 25.0, "Tm": 12.5, "O": 15.1}}, "structure": {"cell": {"a": 6.012, "c": 24.972}, "sites": [["Ba", "3a", 0, 0, 0], ["Ba", "6c", 0, 0, 0.418], ["Tm", "6c", 0, 0, 0.1571], ["Tm", "6c", 0, 0, 0.2819], ["O", "9d", 0.5519, 0, 0], ["O", "18f", 0.0129, 0.4593, 0.4438]], "relaxed_in": "r²SCAN", "starting_structure": "a measured one from the Crystallography Open Database"}, "ground_state": {"method": "r²SCAN", "program": "our DFT code", "energy_above_hull_meV_per_atom": 10, "magnetic_order_without_4f_moments": "none"}, "notes_on_the_results": {"notes": ["The remaining notes are on the crystal's structure and ground state.", "The crystal's relaxation began in space group R3 with 16 atoms in the primitive cell, and ended within 0.03 Å of the higher symmetry of space group R32.", "The crystal lies 10 meV per atom above another structure of this formula, one from our own calculations in space group R3."]}, "run_times": {"this_property": ["Our DFT code, r²SCAN single point with Bader charges (16 atoms, 196 k-points): 11 s on 16 vCPUs (AMD EPYC)."]}}